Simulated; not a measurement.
{"formula": "Ba2TeSe", "space_group": "Pmmn", "property": "Seebeck coefficient against doping and temperature", "of": {"carriers": "electrons"}, "method": {"name": "Boltzmann equation at a constant relaxation time, on HSE06's bands with spin–orbit coupling, as our own script fitted them to its levels and r²SCAN's", "program": "The DFT code and BoltzTraP2 26.3.1", "known_error": "In our only tests with gaps over 1 eV in r²SCAN, on three oxides and TiCoSb, whose gaps reach 2.2 eV, it fell short of all 14 measured coefficients, typically by a third. Our checks add no k-points between the lines that a note describes, so a value can occasionally be off by several times what they show, above all where many bands cross near an edge, as in a supercell."}, "notes": ["Each mass is that of one parabolic band with as many electrons and the same conductivity or Seebeck coefficient.", "The values without an axis are for grains of all orientations side by side.", "While one sign of carrier conducts, the coefficient depends on how the relaxation time changes with energy, and not on its length. The second set of values has scattering in proportion to the density of states, which in doped crystals missed measurements by more, nearly always falling short, and sometimes had the wrong sign.", "The highest power factor is sought among the dopings of 10¹⁷ to 10²¹ per cm³ that give the coefficient the carriers' own sign, and leave the Fermi level within 0.5 eV of the gap.", "Doping only moves the Fermi level in the static crystal's bands, which is crude at 10²¹ per cm³. Phonon drag and polarons are left out, and whether the crystal can be so doped or so heated isn't calculated.", "The remaining notes are on the crystal's structure and ground state.", "The gap in r²SCAN+rVV10 is typically 20 to 30% too narrow, by our tests.", "With spin–orbit coupling a gap in r²SCAN+rVV10 is usually too narrow, so it needn't be nearer the real one than the gap without."], "values": {"net_doping_per_cm3": [1e+18, 1e+19, 1e+20, 1e+21], "seebeck_coefficient_microvolt_per_K": {"300 K": [-487, -292, -120, -30], "600 K": [-579, -382, -194, -58], "900 K": [-633, -435, -242, -85]}, "seebeck_coefficient_with_scattering_by_density_of_states_microvolt_per_K": {"300 K": [-432, -240, -86, -16], "600 K": [-528, -332, -151, -35], "900 K": [-582, -385, -196, -54]}, "seebeck_coefficient_by_axis_microvolt_per_K": {"a": {"300 K": [-491, -296, -122, -31], "600 K": [-582, -384, -195, -60], "900 K": [-635, -437, -244, -87]}, "b": {"300 K": [-477, -283, -116, -30], "600 K": [-573, -376, -190, -60], "900 K": [-629, -432, -240, -87]}, "c": {"300 K": [-495, -299, -124, -29], "600 K": [-584, -386, -196, -55], "900 K": [-634, -436, -243, -79]}}, "conductivity_over_relaxation_time_1e18_per_ohm_m_s": {"300 K": [0.071, 0.71, 7.0, 64], "600 K": [0.069, 0.69, 6.8, 63], "900 K": [0.068, 0.68, 6.7, 62]}, "conductivity_over_relaxation_time_by_axis_1e18_per_ohm_m_s": {"a": {"300 K": [0.069, 0.69, 7.0, 65], "600 K": [0.069, 0.69, 6.9, 64], "900 K": [0.068, 0.68, 6.8, 64]}, "b": {"300 K": [0.081, 0.8, 7.5, 65], "600 K": [0.075, 0.74, 7.2, 65], "900 K": [0.071, 0.71, 7.0, 64]}, "c": {"300 K": [0.062, 0.63, 6.5, 61], "600 K": [0.064, 0.64, 6.4, 59], "900 K": [0.063, 0.63, 6.3, 58]}}, "undoped_seebeck_coefficient_microvolt_per_K": {"900 K": -516}, "undoped_seebeck_coefficient_with_scattering_by_density_of_states_microvolt_per_K": {"900 K": -620}, "undoped_seebeck_coefficient_by_axis_microvolt_per_K": {"a": {"900 K": -599}, "b": {"900 K": -263}, "c": {"900 K": -792}}, "undoped_conductivity_over_relaxation_time_1e18_per_ohm_m_s": {"900 K": 1.2e-05}, "undoped_conductivity_over_relaxation_time_by_axis_1e18_per_ohm_m_s": {"a": {"900 K": 1.2e-05}, "b": {"900 K": 1.4e-05}, "c": {"900 K": 9.9e-06}}, "undoped_carriers_of_each_sign_per_cm3": {"900 K": 120000000000000.0}, "fermi_level_above_the_conduction_band_bottom_eV": {"300 K": [-0.08, -0.01, 0.08, 0.36], "600 K": [-0.21, -0.09, 0.05, 0.35], "900 K": [-0.37, -0.19, 0.01, 0.34]}, "conductivity_mass_in_electron_masses": {"300 K": [0.4, 0.4, 0.4, 0.44], "600 K": [0.41, 0.41, 0.41, 0.45], "900 K": [0.42, 0.42, 0.42, 0.46]}, "seebeck_mass_in_electron_masses": {"300 K": [0.95, 0.95, 0.97, 1.0], "600 K": [0.97, 0.97, 0.98, 0.99], "900 K": [0.98, 0.98, 0.98, 0.99]}, "highest_power_factor_over_relaxation_time_1e10_W_per_m_K2_s": {"300 K": 10, "600 K": 28, "900 K": 50}, "doping_at_that_power_factor_per_cm3": {"300 K": 9e+19, "600 K": 2e+20, "900 K": 4e+20}, "seebeck_coefficient_at_that_power_factor_microvolt_per_K": {"300 K": -128, "600 K": -134, "900 K": -136}, "gap_of_these_bands_eV": 2.15}, "structure": {"origin_choice": 2, "cell": {"a": 4.797, "b": 6.838, "c": 9.653}, "sites": [["Ba", "2a", 0.25, 0.25, 0.1131], ["Ba", "2a", 0.25, 0.25, 0.6384], ["Te", "2b", 0.25, 0.75, 0.6262], ["Se", "2b", 0.25, 0.75, 0.1215]], "relaxed_in": "r²SCAN+rVV10", "starting_structure": "a calculated one from the Open Quantum Materials Database"}, "ground_state": {"method": "r²SCAN+rVV10", "program": "dft", "energy_above_hull_meV_per_atom": 16, "magnetic_order": "none"}, "notes_on_the_results": {"notes": ["The bands are r²SCAN's, corrected by a fit to HSE06's own levels at 38 k-points. Near the edges the fit misses a point that is left out of it by about 1 meV, on average.", "The bands have a gap of 2.15 eV, against a gap of 1.81 eV in r²SCAN with spin–orbit coupling.", "Within 0.3 eV of their bottom, the conduction bands have minima at the zone-boundary point k = (0.5, 0, 0) (one valley, shared by 2 bands) and at Γ (one valley, 0.02 eV higher). Here k is in the reciprocal axes of the conventional cell. Valleys with a barrier of under 15 meV between them count as one. Where two bands cross, the interpolation can make the crossing look like a valley.", "The sums count the calculated bands' states within 1.2 eV of the band edges, with BoltzTraP2's limit on the Fermi function's argument (fd._FD_XMAX) set to 60. For the second set, our script finds the mean squared velocity at each energy in bins of 0.005 meV, on up to eight randomly shifted k-meshes.", "BoltzTraP2 interpolated the bands from 529 k-points that symmetry leaves distinct, and misses further points near the edges by about 1 meV. The crystal's lattice planes lie up to 9.7 Å apart, so each k-point near a band edge was put on a line of 12 across the zone, at right angles to those planes. As a check, the sums were repeated with lines of half as many, and with a Fourier series that is smoother from one line to the next, each time with other random shifts. That changes the given tables of Seebeck coefficients and conductivities by 3% or less, with a coefficient's size taken as at least 86 μV/K and at most 500.", "The undoped values hang on the gap, and the coefficient above all on the assumption that electrons and holes have the same relaxation time. At 900 K they hold only for a perfect crystal, since a real one's defects can outnumber so few carriers. At 300 and 600 K so few carriers cross the gap that they aren't given."]}, "run_times": {"this_property": ["r²SCAN single point, 2 runs (8 atoms): 16 s (36 k-points) and 23 s (120 k-points) on 4 vCPUs (Intel Xeon).", "r²SCAN single point with band energies, 2 runs (8 atoms, 36 k-points): 21 s (bands at 72 k-points) and 21 s (bands at 18 k-points) on 4 vCPUs (Intel Xeon).", "r²SCAN+SOC single point with band energies, 5 runs (8 atoms, 36 k-points): from 18 s (bands at 30 k-points) to 98 s (bands at 106 k-points) on 16 vCPUs (Intel Xeon), summing to 4.3 min.", "Gaussian-process model of a hybrid's correction to the bands, 3 runs: 1 s each on 4 vCPUs (AMD EPYC), summing to 3 s.", "HSE06+SOC single point with band energies, 2 runs (8 atoms, 18 k-points, light settings): 2.1 min (bands at 12 k-points) and 3.1 min (bands at 18 k-points) on 16 vCPUs (Intel Xeon).", "r²SCAN+SOC single point with band energies, 2 runs (8 atoms, 36 k-points, bands at 136 k-points): 82 to 88 s each on 16 vCPUs (Intel Xeon).", "BoltzTraP2, band interpolation and Boltzmann transport, 3 runs (8 atoms, 11 bands): from 12 s to 12 s (both of those: 529 irreducible k-points) on 4 vCPUs (AMD EPYC), summing to 36 s.", "BoltzTraP2, band interpolation and search for valleys (8 atoms, 11 bands, 263 irreducible k-points): 4 s on 4 vCPUs (AMD EPYC).", "Together these used 3.4 vCPU-hours."]}}